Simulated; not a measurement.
{"formula": "Sr5Pt3", "space_group": "P4/ncc", "property": "electric field gradients and quadrupole couplings", "method": {"name": "r²SCAN", "program": "dft", "known_error": "These runs use's own PAW data, which differ from the ground state's."}, "notes": ["The gradients are for atoms at rest. Vzz is the tensor's principal value of largest size. A coupling is the size of eQVzz/h, for the isotope's tabulated quadrupole moment Q (Stone, IAEA, INDC(NDS)-0833, 2021). A site's number counts its element's sites in the structure's order.", "Spin–orbit coupling is left out, which can move the gradients at and beside Pt. In our tests it moved some heavy elements' by next to nothing, and Bi's in Bi₂Se₃ by over half."], "caution": "Some of these results are doubtful; see the notes after them.", "structure": {"origin_choice": 2, "cell": {"a": 11.644, "c": 7.165}, "sites": [["Sr", "4b", 0.75, 0.25, 0], ["Sr", "16g", 0.0461, 0.1595, 0.1067], ["Pt", "4c", 0.25, 0.25, 0.3621], ["Pt", "8f", 0.0978, 0.9022, 0.25]], "relaxed_in": "r²SCAN", "starting_structure": "a calculated one from the Open Quantum Materials Database"}, "values": {"sites": {"Sr1": {"Vzz_1e21_V_per_m2": 1.54, "asymmetry": 0.0, "isotope": "87Sr", "quadrupole_coupling_size_MHz": 11.4, "highest_NQR_line_MHz": 1.89}, "Sr2": {"Vzz_1e21_V_per_m2": -2.1, "asymmetry": 0.67, "isotope": "87Sr", "quadrupole_coupling_size_MHz": 15.5, "highest_NQR_line_MHz": 2.48}, "Pt1": {"Vzz_1e21_V_per_m2": -10.5, "asymmetry": 0.0, "Vzz_axis": "along c"}, "Pt2": {"Vzz_1e21_V_per_m2": -9.98, "asymmetry": 0.0, "Vzz_axis": "at 71° to its shortest bond (to Sr)"}}}, "ground_state": {"method": "r²SCAN", "program": "dft", "energy_above_hull_meV_per_atom": 6, "magnetic_order": "none"}, "notes_on_the_results": {"notes": ["By Löwdin's projections in the DFT code, Pt1's d orbitals hold 9.24 electrons, and dxy + dx²−y² − (dxz + dyz)/2 − dz² is 0.00, with z along the axis of Vzz; Pt2's d orbitals hold 9.23 electrons, and dxy + dx²−y² − (dxz + dyz)/2 − dz² is 0.00, with z along the axis of Vzz. These counts move charge from anions to cations, so they compare only between sites with like neighbours, and to about 0.03 electron. A positive imbalance makes Vzz more positive, but uneven p orbitals, which aren't counted, often outweigh it.", "The gradient at Pt1 and Pt2 is what is left of large parts that cancel.", "At Sr1 and Sr2, a coarser mesh of k-points may change the gradient by up to a quarter, or by 0.04 × 10²¹ V/m² where it is small.", "We haven't compared a gradient at Pt1 and Pt2 with measurement, so the known error doesn't cover it."]}, "run_times": {"this_property": ["r²SCAN single point with electric field gradients (32 atoms, 175 k-points): 2.0 min on 4 vCPUs (Intel Xeon).", "r²SCAN single point with electric field gradients on a coarser k-mesh as a check (32 atoms, 54 k-points): 1.7 min on 4 vCPUs (Intel Xeon).", "r²SCAN single point (32 atoms, 90 k-points): 3.5 min on 16 vCPUs (Intel Xeon).", "Together these used 71 vCPU-minutes."]}}